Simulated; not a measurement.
{"formula": "La2PtGa7", "space_group": "P-4m2", "property": "Bader charges", "method": {"name": "r²SCAN, with Bader's analysis of the density", "program": "our DFT code", "known_error": "In our tests on over 100 crystals, our DFT code's and VASP's mean charges of an element differed by 0.01 e in the median, and by about 0.3 e at most, in perchlorates, where our DFT code's match a calculation with all the electrons."}, "notes": ["Sites are numbered by element in the order of the structure's list, and are given only where an element's atoms differ by 0.05 e or more.", "A Bader charge is not an oxidation state: in a salt it's usually smaller, and in an alloy it also counts how the atoms share the space.", "Our own script averages the atoms' charges, and gives any maximum of the density on a bond between two like atoms of a non-metal or metalloid to those atoms.", "Electrons between the atoms, as in an electride, count as an atom's unless the density has a maximum there.", "The values leave out spin–orbit coupling."], "caution": "The crystal's structure or ground state is in some doubt; see the notes after the results.", "values": {"mean_charges_e": {"La": 1.51, "Pt": -1.36, "Ga": -0.24}, "charges_of_unlike_sites_e": {"Ga1": -0.1, "Ga2": -0.27, "Ga3": -0.26, "Ga4": -0.46, "Ga5": -0.05}, "mean_basin_volumes_Å3": {"La": 22.8, "Pt": 24.6, "Ga": 18.5}}, "structure": {"cell": {"a": 4.38, "c": 10.421}, "sites": [["La", "2g", 0, 0.5, 0.245], ["Pt", "1a", 0, 0, 0], ["Ga", "1b", 0.5, 0.5, 0], ["Ga", "1c", 0.5, 0.5, 0.5], ["Ga", "1d", 0, 0, 0.5], ["Ga", "2g", 0, 0.5, 0.6344], ["Ga", "2g", 0, 0.5, 0.8745]], "relaxed_in": "r²SCAN", "starting_structure": "a calculated one from the Alexandria database"}, "ground_state": {"method": "r²SCAN", "program": "our DFT code", "energy_above_hull_meV_per_atom": 53, "magnetic_order": "none"}, "notes_on_the_results": {"notes": ["The remaining notes are on the crystal's structure and ground state.", "The crystal lies 53 meV per atom above another structure of this formula, one built by analogy with a form of La₂AuGa₇, in space group P4mm."]}, "run_times": {"this_property": ["Our DFT code, r²SCAN single point with Bader charges (10 atoms, 432 k-points): 70 s on 4 vCPUs (Intel Xeon)."]}}